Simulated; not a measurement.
{"formula": "LuIrH3", "space_group": "Cmcm", "property": "Mössbauer parameters", "of": {"nucleus": "193Ir"}, "method": {"name": "r²SCAN", "program": "dft", "known_error": "These runs use's own PAW data, which differ from the ground state's."}, "notes": ["Spin–orbit coupling is left out, which can move the gradients at and beside Lu and Ir. In our tests it moved some heavy elements' by next to nothing, and Bi's in Bi₂Se₃ by over half.", "The line was fitted to shifts from −2.26 to +0.26 mm/s, so one outside that range may be further off."], "values": {"sites": {"Ir": {"isomer_shift_mm_per_s": 0.32, "quadrupole_splitting_mm_per_s": 3.28, "Vzz_1e21_V_per_m2": 21.3, "asymmetry": 0.04, "Vzz_axis": "along a"}}}, "structure": {"cell": {"a": 3.786, "b": 11.087, "c": 4.558}, "sites": [["Lu", "4c", 0, 0.125, 0.25], ["Ir", "4c", 0, 0.4154, 0.25], ["H", "4c", 0, 0.9141, 0.25], ["H", "8f", 0, 0.31, 0.5071]], "relaxed_in": "r²SCAN", "starting_structure": "a calculated one from the Alexandria database"}, "ground_state": {"method": "r²SCAN", "program": "dft", "energy_above_hull_meV_per_atom": 0, "magnetic_order": "none"}, "notes_on_the_results": {"notes": ["The parameters are for atoms at rest. Velocities are for the γ ray of 73 keV. The splitting has the sign of eQVzz, for the ground level's tabulated quadrupole moment Q of +751 mb (Stone, IAEA, INDC(NDS)-0833, 2021).", "By Löwdin's projections in the DFT code, Ir's d orbitals hold 8.03 electrons, and dxy + dx²−y² − (dxz + dyz)/2 − dz² is −0.16, with z along the axis of Vzz. These counts move charge from anions to cations, so they compare only between sites with like neighbours, and to about 0.03 electron. A positive imbalance makes Vzz more positive, but uneven p orbitals, which aren't counted, often outweigh it.", "The isomer shift is against Ir metal, from the density at the nucleus by a straight line that is fitted to the measured shifts of 7 sites. So few sites make the known error itself unsure, and five of them are complex ions, which we calculated in salts of our own choice."]}, "run_times": {"this_property": ["r²SCAN single point with electric field gradients (10 atoms, 4,320 k-points): 82 s on 4 vCPUs (Intel Xeon).", "r²SCAN single point with electric field gradients on a coarser k-mesh as a check (10 atoms, 1,920 k-points): 32 s on 4 vCPUs (Intel Xeon).", "r²SCAN single point (10 atoms, 900 k-points): 29 s on 4 vCPUs (Intel Xeon).", "Together these used 9.5 vCPU-minutes."]}}